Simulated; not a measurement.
{"formula": "Na6CaI8", "space_group": "Fm-3m", "property": "lattice thermal conductivity", "of": {"temperature_K": 600}, "method": {"name": "the phonons' Boltzmann equation with three-phonon, four-phonon and isotope scattering, and wave-like tunnelling between branches, on forces from r²SCAN+rVV10", "program": "The DFT code, phono3py 4.13 and FourPhonon 1.3, with our own scripts for the force constants", "known_error": "In our tests near 300 K, some in PBEsol, crystals that were too anharmonic for this method or had imaginary modes came out at 0.3 to 4 times the measured value."}, "notes": ["The crystal is taken as perfectly ordered, and any mixing of its elements on one kind of site, as in a solid solution, would usually lower the conductivity, and greatly if their masses differ widely.", "An element's sites are numbered in the order in which the structure lists them.", "Wavevectors q are in the reciprocal axes of the conventional cell.", "The values leave out spin–orbit coupling.", "The remaining notes are on the crystal's structure and ground state.", "The gap of a halide in r²SCAN+rVV10 is typically 25 to 35% too narrow, by our tests.", "With spin–orbit coupling a gap in r²SCAN+rVV10 is usually too narrow, so it needn't be nearer the real one than the gap without."], "caution": "Some of these results are doubtful; see the notes after them.", "structure": {"cell": {"a": 12.767}, "sites": [["Na", "24d", 0, 0.25, 0.25], ["Ca", "4a", 0, 0, 0], ["I", "8c", 0.25, 0.25, 0.25], ["I", "24e", 0.2459, 0, 0]], "relaxed_in": "r²SCAN+rVV10", "starting_structure": "a calculated one from the Alexandria database"}, "values": {"conductivity_W_per_m_K": null}, "ground_state": {"method": "r²SCAN+rVV10", "program": "dft", "energy_above_hull_meV_per_atom": 1, "magnetic_order": "none"}, "notes_on_the_results": {"notes": ["The conductivity isn't settled, since in displacements as large as thermal motion's at 600 K the cubic forces are 41.8% of the harmonic ones, and we trust force constants of the lattice at rest only up to 30%. The fitted force constants give no imaginary phonon.", "Its phonons' widths are on average 20.0% of their frequencies, counting none as over 100%, where we trust this perturbation theory only up to 8%. Without four-phonon scattering, whose calculated rates are unsure once they are so high, the mean width would be 6.4%. The solution itself came to 0.47 W/(m K), as a mean over directions. That and the figures below may be far off, and count as no values. In our tests, crystals that were too anharmonic mostly came out at 0.4 to 0.9 times their measured conductivities, but CuI at 4 times. The force constants were fitted to the forces in 42 randomly displaced supercells, with Born charges found by perturbation theory with r²SCAN.", "The heat capacity is 1.19 MJ/(m³ K). In displacements as large as classical thermal motion's, the cubic forces are 42% of the harmonic ones. The strongest bonds set that figure, which says little of a loosely held atom. Over all the modes, most of which carry little heat, the phonons' widths are on average 20.0% of their frequencies, and would be 6.4% without four-phonon scattering. Four-phonon collisions make 28% of the scattering of those that carry the heat.", "Half of the heat is carried by phonons below 26 cm⁻¹, and nine tenths below 59, in a spectrum that reaches 205 and whose widest gap runs from 88 to 119. Half is carried by free paths of over 8.4 nm, in modes that hold 1.4% of the heat capacity. Half is carried by phonons that are faster than 1.3 km/s, and half by those that live longer than 5.6 ps. These medians follow whichever modes still carry the heat, so more scattering can raise them.", "By frequency, in steps of 10 cm⁻¹ from zero, the shares of the heat are 8, 23, 29, 17, 8, 5, 4 and 3%, with 2% above 80. By branch, counted from the lowest at each wavevector, the first 6 carry 29, 19, 25, 3, 2 and 2%, and the other 39 together 19%.", "These are the 8 modes with the largest shares of the heat on this mesh of 729 wavevectors, each with its number of equivalent wavevectors, its frequency, speed and lifetime, and their joint share: branch 3 at q = (1/9, 1/9, 1/9), ×8, 13 cm⁻¹, 2.6 km/s, 25 ps, 8.3%; branch 1 at q = (4/9, 2/9, 0), ×24, 18 cm⁻¹, 1.3 km/s, 18 ps, 3.0%; branch 1 at q = (2/9, 2/9, 0), ×12, 12 cm⁻¹, 1.4 km/s, 26 ps, 3.0%; branch 1 at q = (2/9, 0, 0), ×6, 8 cm⁻¹, 1.4 km/s, 46 ps, 3.0%; branch 2 at q = (2/9, 0, 0), ×6, 8 cm⁻¹, 1.4 km/s, 46 ps, 3.0%; branch 3 at q = (2/9, 2/9, 0), ×12, 22 cm⁻¹, 2.5 km/s, 7.0 ps, 2.5%; branch 3 at q = (1/3, 1/9, 1/9), ×24, 26 cm⁻¹, 2.4 km/s, 4.0 ps, 2.5%; branch 1 at q = (5/9, 1/3, 1/9), ×48, 24 cm⁻¹, 1.3 km/s, 7.6 ps, 2.4%. The modes nearest Γ also stand for the longer waves that the mesh misses, so their shares, and those of the lowest frequencies, depend on the mesh. The four-phonon rates are sampled at random, so the lifetime and share of a mode that is scattered mostly that way can be far off.", "It would be 35% higher without four-phonon scattering, the same with one isotope of each element, and the same by relaxation times, which treat every collision as resisting the flow. Tunnelling between modes gives 31% of it, or 0.15 W/(m K), which is left out of the shares of the heat above. Our own correction for the longest sound waves, which phono3py's mesh samples poorly, gives 6% of the conductivity. In grains of 100 nm, whose walls scatter every phonon, it is 0.42 W/(m K), or 89% as much. That includes 0.15 W/(m K) of tunnelling, which was calculated again with the walls' scattering added to the modes' widths. Of the heat in those grains, tunnelling aside, half is carried below 28 cm⁻¹ and nine tenths below 64, and the lowest three branches carry 70%. Tunnelling isn't calculated again for the mean values without four-phonon scattering and with one isotope of each element, but is held at 0.15 W/(m K).", "By the fitted force constants, the lowest optical mode at Γ is 41 cm⁻¹, with 82% of its kinetic energy on I (82% on I2) and 18% on Na; and the lowest mode of the waves that double the cell, at X, is 29 cm⁻¹, moving the atoms mostly across the wavevector, with 83% of its kinetic energy on I (54% on I2 and 29% on I1) and 17% on Na. Under 40 cm⁻¹ the fit can be off by tens of cm⁻¹, and can hide a weak instability. A mode can be low because its atoms are heavy, so these shares needn't show which atom is held most loosely.", "At 600 K its phonons are strongly damped. Heat then also shifts their frequencies, which is left out, and can change the value by a third or more.", "A separate calculation of its harmonic spectrum, by frozen waves, found no imaginary mode at its own wavevectors."]}, "run_times": {"this_property": ["Drawing of randomly displaced supercells: 1 s on 4 vCPUs (Intel Xeon).", "r²SCAN+rVV10 single point, 42 runs: from 6 s (75 atoms, 1 k-point) to 36 s (75 atoms, 4 k-points) on 16 vCPUs, summing to 9.0 min.", "r²SCAN+rVV10 single point, 4 runs (45 atoms, 2 k-points): 10 to 21 s each on 4 vCPUs, summing to 53 s.", "r²SCAN DFPT permittivity and Born charges with their ground state (15 atoms, 16 k-points, further k-points of its own for the field's response): 33 s on 4 vCPUs (Intel Xeon).", "phono3py and FourPhonon, phonon Boltzmann transport with three-phonon scattering and randomly sampled four-phonon processes, after a fit of force constants to given forces (15 atoms, 729 three-phonon q-points): 1.9 min on 16 vCPUs (AMD EPYC).", "Together these used 3.0 vCPU-hours."]}}